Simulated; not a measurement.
{"formula": "ZnGaAl2", "space_group": "P4/mmm", "property": "Bader charges", "method": {"name": "r²SCAN, with Bader's analysis of the density", "program": "our DFT code", "known_error": "In our tests on over 100 crystals, our DFT code's and VASP's mean charges of an element differed by 0.01 e in the median, and by about 0.3 e at most, in perchlorates, where our DFT code's match a calculation with all the electrons."}, "notes": ["A Bader charge is not an oxidation state: in a salt it's usually smaller, and in an alloy it also counts how the atoms share the space.", "Our own script averages the atoms' charges, and gives any maximum of the density on a bond between two like atoms of a non-metal or metalloid to those atoms.", "Electrons between the atoms, as in an electride, count as an atom's unless the density has a maximum there."], "structure": {"cell": {"a": 2.856, "c": 7.772}, "sites": [["Zn", "1a", 0, 0, 0], ["Ga", "1b", 0, 0, 0.5], ["Al", "2h", 0.5, 0.5, 0.2412]], "relaxed_in": "r²SCAN", "starting_structure": "a calculated one from the Alexandria database"}, "values": {"mean_charges_e": {"Zn": -0.56, "Ga": -0.54, "Al": 0.55}, "mean_basin_volumes_Å3": {"Zn": 17.1, "Ga": 18.8, "Al": 13.8}}, "ground_state": {"method": "r²SCAN", "program": "our DFT code", "energy_above_hull_meV_per_atom": 71, "magnetic_order": "none"}, "run_times": {"this_property": ["Our DFT code, r²SCAN single point with Bader charges (4 atoms, 3,380 k-points): 20 s on 4 vCPUs (AMD EPYC)."]}}